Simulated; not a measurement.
{"formula": "Sc3Au4Al7", "space_group": "C2/m", "property": "optical response and colour of a metal", "method": {"name": "r²SCAN", "program": "dft", "known_error": "In our tests on 21 metals, its reflectance near 633 nm missed the measured one by 4 percentage points in the median, but by 19 to 28 in copper, TiN and AuAl₂, and in an earlier test by 38 in VN."}, "notes": ["The spectrum is that of independent particles, without local fields or spin–orbit coupling. The free electrons' damping isn't calculated, but taken as 0.1 eV. The transitions between bands are smeared by 0.1 eV, and their lifetimes, which would smooth peaks and dips, are left out.", "A reflectance is a flat surface's at normal incidence, and the colour is that of its mirror reflection in daylight. They and ε are means over polarisations. The film is free-standing and has that mean ε, and the sunlight is AM1.5G. The sphere is far smaller than the wavelength, and a value for a range is a mean over photon energy. The dip is the lowest clear local minimum from 390 to 750 nm, and its place is only rough.", "r²SCAN puts the filled d bands of Au too high, so any transitions from them begin too low, in a true metal by some tenths of an eV.", "The lowest plasmon is taken as the first energy at which ε₁ rises through zero with an ε₂ under 2, or under 5 if that zero is sharp. The strongest peak of energy loss can lie far higher. Over 8 eV ε₁ often grazes zero, so the plasmon can be many eV wide, and another zero could have counted. Its energy hasn't been tested against measurement."], "structure": {"cell": {"a": 15.569, "b": 4.17, "c": 9.54, "beta": 126.67}, "sites": [["Sc", "2a", 0, 0, 0], ["Sc", "4i", 0.3099, 0, 0.3104], ["Au", "4i", 0.1225, 0, 0.8435], ["Au", "4i", 0.3457, 0, 0.7327], ["Al", "2c", 0, 0, 0.5], ["Al", "4i", 0.1556, 0, 0.4282], ["Al", "4i", 0.3224, 0, 0.9694], ["Al", "4i", 0.4944, 0, 0.6955]], "relaxed_in": "r²SCAN", "starting_structure": "a calculated one from the Alexandria database"}, "values": {"unscreened_plasma_energy_of_free_electrons_eV": 3.57, "least_unscreened_plasma_energy_over_polarisations_eV": 2.57, "polarisation_of_plasmon_and_onset": "in the direction in which the crystal conducts best", "lowest_plasmon_eV": 14.93, "interband_onset_eV": null, "reflectance_percent": {"450 nm": 50, "550 nm": 54, "633 nm": 57, "650 nm": 58}, "permittivity_at_633_nm": {"ε1": -3.0, "ε2": 21}, "dip_in_reflectance": {"wavelength_nm": 440, "reflectance_percent": 50}, "interband_ε2": {"0.5 eV": 66, "0.75 eV": 52, "1 eV": 44, "1.25 eV": 35, "1.5 eV": 29, "2 eV": 20, "3 eV": 16, "5 eV": 8.5}, "plasmonic_quality_−ε1/ε2_at_633_nm": 0.15, "colour_CIELAB": {"L*": 79, "a*": 1, "b*": 4, "C*": 4}, "sunlight_absorbed_by_an_opaque_piece_percent": 40, "daylight_through_a_10_nm_film_percent": 24, "width_of_hyperbolic_range_eV": 0.0, "absorption_of_a_small_sphere_in_water_um2_per_um3": {"400 to 700 nm": 15, "700 to 1350 nm": 4.7}, "mean_interband_ε2_from_800_to_2500_nm": 43}, "ground_state": {"method": "r²SCAN", "program": "dft", "energy_above_hull_meV_per_atom": 7, "magnetic_order": "none"}, "notes_on_the_results": {"notes": ["The free electrons' plasma energy is 3.57 eV (4.5 along b, 3.4 at 11° from c and 2.6 at 47° from a). The plasmon is given for light polarised in the direction in which the crystal conducts best. That polarisation's ε₁ first rises through zero at 1.76 eV, but with an ε₂ of 22 that is too damped to count as a plasmon. The lowest zero that is sharp, or has little loss, is the plasmon at 14.93 eV.", "For light polarised in the direction in which the crystal conducts best, the ε₂ of the transitions between bands is already over 1 at 0.3 eV, the lowest energy that is looked at, so no onset is given. A clear window, in which it stays under 1 just above the plasmon, is looked for only where the plasmon lies under 5 eV.", "At 633 nm, depending on the polarisation, the reflectance runs from 56 to 60%, a contrast of 5 points by the unrounded values.", "The absorption of a small sphere of it in water has no strong, clear peak between 0.5 and 5 eV, but rises to 63 μm² per μm³ by 5 eV. The sphere's plasmon needs ε₁ near −3.5 and a small ε₂.", "From 0.3 eV, the lowest energy that is looked at, to 1.23 eV, ε₁ is negative for one polarisation and positive for another, and that is the widest of several such stretches. But to count as hyperbolic it has to be larger in size than ε₂ in both, and no such range is 0.05 eV wide. Within that stretch it comes nearest at 0.80 eV, where ε is −15 + 46i along b and 11 + 62i at 51° from a."]}, "run_times": {"this_property": ["r²SCAN single point with independent-particle optics (14 atoms, 288 k-points, 88 empty bands, k·p interpolation between the k-points): 16 min on 16 vCPUs (AMD EPYC)."]}}